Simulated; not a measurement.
{"formula": "Ag2InGaTe4", "space_group": "I-4", "property": "point defect", "of": {"defect": "F on Te's site"}, "method": {"name": "HSE06 supercell at one k-point, with the atoms held where r²SCAN+rVV10 left them after a search in PBEsol, and corrected for its size", "program": "VASP 6.6.1, with our DFT code for the band gap and the permittivities, and pydefect 0.10.1 for the correction", "known_error": "Twenty donors' levels were 0.13 eV from measured ones on average, but the eight deeper than 0.1 eV were 0.3 off and the worst 1.2."}, "notes": ["Charges from +1 to −1 were calculated, in a supercell of 48 atoms whose images lie 11.9 Å apart. There, at one mean-value k-point, away from Γ, VASP relaxed twelve defect structures with PBEsol, and then, with r²SCAN+rVV10, the best at each charge that the defect held. A relaxation stops, often at its first step in the second functional, once it is predicted to gain under 4 meV more in the first or 8 meV in the second, and that gain is counted. One that runs out of steps may have up to 50 meV left. The size correction (after Kumagai and Oba) uses a static permittivity of 11.9 to 12.5 by axis.", "Only the nearest neighbours are listed, so longer bonds may be left out.", "The remaining notes are on the crystal's structure and ground state.", "r²SCAN+rVV10 puts Cu's and Ag's filled d levels too high, so such a compound's gap is typically 0.6 to 1.1 eV too narrow, and can close.", "With spin–orbit coupling a gap in r²SCAN+rVV10 is usually too narrow, so it needn't be nearer the real one than the gap without."], "values": {"host_band_gap_eV": 1.13, "stable_charges": [1, -1], "transition_levels": [{"charges": "+1/-1", "above_valence_band_eV": 0.71, "below_conduction_band_eV": 0.43}]}, "structure": {"cell": {"a": 6.398, "c": 12.418}, "sites": [["Ag", "2a", 0, 0, 0], ["Ag", "2c", 0, 0.5, 0.25], ["In", "2b", 0, 0, 0.5], ["Ga", "2d", 0, 0.5, 0.75], ["Te", "8g", 0.2373, 0.2573, 0.8697]], "relaxed_in": "r²SCAN+rVV10", "starting_structure": "a calculated one from the Materials Project"}, "ground_state": {"method": "r²SCAN+rVV10", "program": "our DFT code", "energy_above_hull_meV_per_atom": 2, "magnetic_order": "none"}, "notes_on_the_results": {"notes": ["VASP then ran HSE06 on three of the defect's structures and on the perfect cell, with the atoms held. Those are the states that were stable in r²SCAN or might become so, and the hybrid hasn't tested any other charge. The valence-band top is the perfect cell's highest level, moved by r²SCAN's step from its k-point to the true top, and the gap of 1.1 eV is HSE06's by our DFT code. These values leave out spin–orbit coupling, which narrows the ground state's gap by 0.19 eV.", "As the Fermi level rises through the gap, the defect's charge goes from +1 to −1. (+1/−1) lies 0.71 eV above the valence-band top and 0.43 eV below the conduction-band bottom. It takes more than one electron at once (negative U), and there the charge 0 lies 0.18 eV higher.", "Counting from the valence-band top, the study from r²SCAN+rVV10's energies, in the same gap, has (+1/−1) at 0.56 eV.", "At a charge of +1, it has 1 Ga at 1.95 Å and 1 In at 2.28 Å, where Te had 1 Ga at 2.63 Å, 2 Ag at 2.77 Å and 1 In at 2.80 Å (of which 2 Ag are now 4.02 to 4.10 Å away), and lies 1.1 Å off the site. At a charge of −1, it has 1 Ga at 1.87 Å and 1 In at 2.40 Å, where Te had 1 Ga at 2.63 Å, 2 Ag at 2.77 Å and 1 In at 2.80 Å (of which 2 Ag are now 3.71 to 3.87 Å away), and lies 1.1 Å off the site, and one In atom has moved 1.8 Å towards the defect's site."]}, "run_times": {"this_property": ["Our DFT code, r²SCAN single point, 2 runs (8 atoms): 10 s (36 k-points) and 18 s (144 k-points) on 4 vCPUs (AMD EPYC).", "Our DFT code, r²SCAN single point with band energies, 3 runs (8 atoms): from 9 s (75 k-points, bands at 4 k-points) to 27 s (5×5×5 k-mesh, bands at 80 k-points) on 4 vCPUs (AMD EPYC), summing to 49 s.", "Our DFT code, HSE06 single point, 2 runs (8 atoms, 75 k-points): 35 to 38 s each on 16 vCPUs (AMD EPYC).", "Our DFT code, r²SCAN DFPT Γ-point phonons, permittivity and Born charges with their ground state (8 atoms, 144 k-points, further k-points of its own for the field's response): 1.9 min on 16 vCPUs (AMD EPYC).", "pydefect, finite-size charge corrections, 13 runs: 2 to 3 s each on 4 vCPUs (AMD EPYC), summing to 36 s.", "Its runs, timed or not, include those on the perfect crystal, and the semilocal search for the defect's structures."]}}